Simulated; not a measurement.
{"formula": "Pt2TiS6", "space_group": "C2/m", "property": "band gap under pressure", "method": {"name": "r²SCAN+rVV10, from cells of slightly less and more volume with the shape and atoms relaxed, at 0 K", "program": "dft", "known_error": "In our tests of r²SCAN on nine mostly stiff crystals without moments, the gap's dE/d ln V was on average 1.0 eV from the measured one and its dE/dP 7 meV per GPa, though a soft crystal's error per GPa can be many times that."}, "notes": ["Its molecules, chains or layers are only weakly bound to one another, so the modulus, and any slope per GPa, is rough.", "The slopes leave out spin–orbit coupling, which can change them."], "caution": "The crystal's structure or ground state is in some doubt; see the notes after the results.", "structure": {"cell": {"a": 11.653, "b": 3.495, "c": 9.791, "beta": 116.66}, "sites": [["Pt", "4i", 0.3363, 0, 0.6705], ["Ti", "2a", 0, 0, 0], ["S", "4i", 0.0065, 0, 0.2525], ["S", "4i", 0.3187, 0, 0.4195], ["S", "4i", 0.3371, 0, 0.9175]], "relaxed_in": "r²SCAN+rVV10", "starting_structure": "a calculated one from the Alexandria database"}, "values": {"gap_slope_with_pressure_meV_per_GPa": -72.0, "gap_slope_with_log_volume_eV": 2.32, "least_direct_gap_slope_with_log_volume_eV": 2.32, "hydrostatic_bulk_modulus_GPa": 32.2}, "ground_state": {"method": "r²SCAN+rVV10", "program": "dft", "energy_above_hull_meV_per_atom": 49, "band_gap_eV": 0.73, "band_gap_with_spin_orbit_eV": 0.7, "magnetic_order": "none"}, "notes_on_the_results": {"notes": ["With 2% less and more volume (steps of 0.02 in ln V), and the shape and atoms relaxed, the pressure changes by +0.72 and −0.57 GPa, which is a bulk modulus of 32.2 GPa. Each 1% of volume changes a by 0.75%, b by 0.10% and c by 0.36%, and the angles too.", "The r²SCAN+rVV10 gap changes by −48 meV when squeezed and by +45 meV when stretched, so dE/d ln V is 2.32 eV and dE/dP is −72.0 meV per GPa.", "The gap stays direct, so the least direct gap has nearly the same slope.", "The remaining notes are on the crystal's structure and ground state.", "At its size, the gap in r²SCAN+rVV10 is typically 20 to 40% too narrow, by our tests, and can be under half the real one."]}, "run_times": {"this_property": ["r²SCAN+rVV10 relaxation in a fixed cell, 9 runs (9 atoms, 225 k-points): from 7 s (2 steps) to 14 s (4 steps) on 16 vCPUs (AMD EPYC), summing to 92 s.", "r²SCAN+rVV10 single point with band energies, 3 runs (9 atoms, 135 k-points, bands at 63 k-points): 7 s each on 16 vCPUs (AMD EPYC), summing to 21 s.", "Together these used 30 vCPU-minutes."]}}